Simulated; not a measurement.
{"film": "amorphous Al₂SiO₅", "guest": "La", "charge": "+3", "method": "Plane-wave PAW DFT in our DFT code, at Γ, in fixed periodic cells with one added atom of the guest. Many starts were proposed by a learned potential, and r²SCAN found every structure here, with a cutoff of 330 eV, coarse grids and a held total spin. Energies are single points at those structures, with a free spin and the program's search for lower electronic states, in r²SCAN, r²SCAN+rVV10 and PBEsol at 570 eV, and in HSE06 and DD-PBE0 at 510 eV. (The cutoffs are smooth, and the program's warnings quote their upper ends, 10% higher.) Another method may prefer another site, spin or path than r²SCAN's. DD-PBE0 is PBE0 with 1/ε∞ of exact exchange, here 0.39. A full shell with a wide gap was tested for a magnetic state only in r²SCAN. There is no spin–orbit coupling, and no thermal or zero-point term. A cell's highest filled and lowest empty Kohn–Sham levels are given where they lie at the guest, shifted for its images, which can put them outside the gap.", "cells": "The film is modelled by 6 periodic cells, with no surface, which were chosen from 8 for a low energy, a wide gap and few dangling bonds. First the learned potential PET-MAD-S 1.6 quenched them from the melt at a median rate of about 70 K/ps, with springs to keep hot anions from pairing. r²SCAN, in an earlier build of our DFT code, then aged each by keeping whichever of over 100 local disturbances lowered it, and r²SCAN+rVV10 relaxed it to zero stress. This record uses 2 of them.", "check_against_measurements": "This film and charge haven't been checked. In the method's main check, which it missed, singly charged ions' barriers in SiO₂ and As₂Se₃ were about a quarter too low. Six looser comparisons were from 56% too low to 31% too high, and four disputed or doubtful measurements were missed by factors of 2 to 9.", "known_errors": "Cells' barriers scatter by a median 21% of their mean. A missed chain leaves a barrier too high, and a missed site too low. Searched twice as hard from another seed, 11 barriers under 2.8 eV moved by a mean of 7% (37% at worst). Higher ones are usually too high: 11 moved by a mean of 12% (39% at worst), mostly downwards. The RPA, at r²SCAN's structures, differed from 113 full shells' barriers by a mean of 4%, and VASP's r²SCAN from 14 barriers by 1%. In cells four times as large, 9 barriers at charge +1 moved by a mean of 1.4%, and 3 other saddles weren't found again. Real films have rarer and deeper traps, and other defects, than a few small cells do.", "film_alone": {"atoms_in_a_cell": {"Al": 28, "O": 70, "Si": 14}, "density_g_per_cm3": 2.85, "r²SCAN_permittivity_at_Γ_as_a_median_of_three_cells": {"static": 6.53, "optical": 2.55}, "gap_at_Γ_eV": {"r²SCAN": 4.64, "r²SCAN+rVV10": 4.55, "PBEsol": 3.92, "HSE06": 5.75, "DD-PBE0": 7.94}}, "definitions": "A cell's barrier is the highest top on the lowest chain of hops found that takes the guest from its lowest site to a site at least 10 Å away, and counts from the lowest site. The search, in r²SCAN, pulled the guest from the low sites in many directions, ran elastic bands between some of them, converged the saddles that mattered, and relaxed to both sides of each. The other methods were run only at the first site and r²SCAN's one or two highest tops, so they can miss their own highest. It's that atom's own barrier, with no field and no other defect. The charge is the whole cell's, and the barrier has no correction for its images. The film's strain energy is that of its atoms as they stand, with the guest taken away, over the untouched film. Its lasting change compares the last site with the first, each emptied and relaxed. Two of the film's atoms count as bonded up to 0.33 Å over their covalent radii's sum, unless both are Si, Ge, B or P and they share two or more N, O or C neighbours. A bond is listed as broken or made only if their distance also changes by over 0.5 Å, and a metal's contacts with metals, Si or Ge aren't listed.", "this_charge's_mean_energy_over_the_stablest_at_mid-gap_eV": {"r²SCAN": 0.0, "HSE06": 0.0}, "mean_barrier_eV": {"r²SCAN": 4.23, "r²SCAN+rVV10": 4.23, "PBEsol": 3.94, "HSE06": 4.19, "DD-PBE0": 4.27}, "methods_spread_percent_of_r²SCAN's": 8, "methods_agree_on_the_cells'_order": true, "rates": {"about": "log₁₀ of the rate a second of such a move, from each method's mean barrier, with an assumed prefactor of 10¹³ a second, no field, and the film and the charge unchanged. An error of 0.2 eV is 1.5 powers of ten at 400 °C.", "100 °C": {"r²SCAN": -44.1, "r²SCAN+rVV10": -44.1, "PBEsol": -40.2, "HSE06": -43.6, "DD-PBE0": -44.7, "r²SCAN's_slowest_and_fastest_cells": [-54.6, -33.8]}, "400 °C": {"r²SCAN": -18.7, "r²SCAN+rVV10": -18.7, "PBEsol": -16.5, "HSE06": -18.4, "DD-PBE0": -19.0, "r²SCAN's_slowest_and_fastest_cells": [-24.5, -12.9]}}, "by_cell": {"cell 1": {"search": "5 paths that a learned potential proposed, 151 pulls and 8 bands met 107 sites and 26 converged saddles, in 9,104 force calls, of which the last 5,348 gained little or nothing.", "barrier_eV": {"r²SCAN": 5.0, "r²SCAN+rVV10": 4.96, "PBEsol": 4.64, "HSE06": 5.04, "DD-PBE0": 5.21}, "r²SCAN": {"lowest_site": {"film's_bonds_changed": {"broken": {"Al–O": 4}, "made": {"Al–O": 3, "Si–O": 1}}, "neighbours_Å": "O 2.33, O 2.41, O 2.48, O 2.57, O 2.65, O 2.68, O 2.79, O 2.87, O 3.22", "guest's_Bader_charge_e": 2.23, "cell's_moment_μB": 0, "film's_strain_energy_eV": 4.32, "atoms_within_3.6_Å_of_the_guest_xyz": "O 1.34 -1.79 -0.67; O 0.00 2.07 1.23; O 2.19 -0.01 1.15; O 0.59 2.14 -1.30; O 0.52 -1.89 1.78; O -2.66 0.16 -0.25; O -1.81 -0.73 1.99; O -1.34 0.70 -2.44; Si -1.05 -2.24 1.84; Al 2.29 -2.00 0.88; O -1.70 -1.72 -2.12; Si -0.05 1.72 -2.73; O -1.60 -2.78 0.42; Al 0.88 3.25 0.14; O 0.84 0.40 -3.26; Si -3.14 -0.16 1.28; Al -0.67 -0.84 -3.32; Si 0.03 2.04 2.91; Al -2.99 -0.43 -1.88; O 0.73 0.73 3.41"}, "highest_top": {"distance_from_the_lowest_site_Å": 11.0, "film's_bonds_changed_since_then": {"broken": {"Al–O": 11, "Si–O": 1}, "made": {"Al–O": 9, "Si–O": 1}}, "neighbours_Å": "O 2.27, O 2.36, O 2.36, O 2.38, O 2.41, O 2.50, O 2.77", "guest's_Bader_charge_e": 2.13, "cell's_moment_μB": 0, "film's_strain_energy_eV": 8.23, "atoms_within_3.6_Å_of_the_guest_xyz": "O 0.19 1.96 1.11; O 1.63 -1.37 -1.03; O -1.18 -1.17 1.68; O 1.91 1.30 -0.59; O 0.06 0.21 -2.40; O -2.37 0.76 -0.23; O 1.73 -1.16 1.82; Al -2.53 -0.07 1.34; Si 1.27 2.62 0.11; Al 0.23 -2.18 2.20; Al 2.63 -1.68 0.39; Si 1.28 -0.97 -2.73; Al -0.01 2.01 -2.76; O 0.54 3.19 -1.33; Al 3.25 0.48 -1.23"}, "hops": [{"top_eV": 1.95, "neighbours_at_the_top_Å": "O 2.34, O 2.41, O 2.43, O 2.63, O 2.66, O 2.70, O 2.88, O 2.92, O 3.32", "next_site_eV": 1.27, "neighbours_there_Å": "O 2.33, O 2.37, O 2.45, O 2.58, O 2.70, O 2.78, O 2.81", "guest_moves_Å": 0.6, "film's_largest_move_Å": 1.3}, {"top_eV": 3.07, "neighbours_at_the_top_Å": "O 2.23, O 2.32, O 2.38, O 2.48, O 2.82, O 2.89", "next_site_eV": 1.42, "neighbours_there_Å": "O 2.17, O 2.50, O 2.52, O 2.56, O 2.59, O 2.60, O 2.77, O 3.21", "guest_moves_Å": 2.7, "film's_largest_move_Å": 1.8, "lesser_sites_passed": 3}, {"top_eV": 3.15, "neighbours_at_the_top_Å": "O 2.33, O 2.38, O 2.39, O 2.44, O 2.63, O 2.89, O 2.90, O 2.94", "next_site_eV": 1.95, "neighbours_there_Å": "O 2.22, O 2.37, O 2.39, O 2.41, O 2.61, O 2.61, O 2.67, O 2.98", "guest_moves_Å": 3.1, "film's_largest_move_Å": 1.4, "lesser_sites_passed": 5}, {"top_eV": 4.61, "neighbours_at_the_top_Å": "O 2.32, O 2.37, O 2.42, O 2.46, O 2.65, O 2.65, O 2.84, O 2.95, O 3.26", "next_site_eV": 0.49, "neighbours_there_Å": "O 2.16, O 2.40, O 2.55, O 2.56, O 2.61, O 2.82, O 2.85", "guest_moves_Å": 6.0, "film's_largest_move_Å": 1.1, "lesser_sites_passed": 3}, {"top_eV": 3.41, "top_is": "the highest point of a pull or a band, as no saddle converged", "neighbours_at_the_top_Å": "O 2.33, O 2.35, O 2.38, O 2.45, O 2.51, O 2.52, O 2.72, O 2.99, O 3.03", "next_site_eV": 1.27, "neighbours_there_Å": "O 2.31, O 2.39, O 2.54, O 2.63, O 2.63, O 2.64, O 2.64, O 2.87", "guest_moves_Å": 5.1, "film's_largest_move_Å": 2.2, "lesser_sites_passed": 11}, {"top_eV": 5.0, "neighbours_at_the_top_Å": "O 2.27, O 2.36, O 2.36, O 2.38, O 2.41, O 2.50, O 2.77", "next_site_eV": 3.71, "neighbours_there_Å": "O 2.30, O 2.32, O 2.46, O 2.50, O 2.52, O 2.59, O 2.89", "guest_moves_Å": 2.9, "film's_largest_move_Å": 1.4}], "film's_bonds_changed_at_the_end": {"broken": {"Al–O": 11, "Si–O": 1}, "made": {"Al–O": 10, "Si–O": 2}}, "lasting_change_in_the_film_eV": 0.64}}, "cell 2": {"search": "3 paths that a learned potential proposed, 302 pulls (16 of them drawing together atoms of the film that had lost a bond) and 9 bands met 85 sites and 20 converged saddles, in 10,620 force calls, of which the last 7,168 gained little or nothing.", "barrier_eV": {"r²SCAN": 3.47, "r²SCAN+rVV10": 3.49, "PBEsol": 3.23, "HSE06": 3.35, "DD-PBE0": 3.33}, "r²SCAN": {"lowest_site": {"film's_bonds_changed": {"broken": {"Al–O": 1, "Si–O": 1}, "made": {"Si–O": 1}}, "neighbours_Å": "O 2.40, O 2.49, O 2.59, O 2.60, O 2.71, O 2.72, O 2.76, O 2.84, O 2.90", "guest's_Bader_charge_e": 2.28, "cell's_moment_μB": 0, "lowest_empty_level": {"over_the_film's_valence_edge_eV": 2.55, "share_on_the_guest": 0.95}, "film's_strain_energy_eV": 3.26, "atoms_within_3.6_Å_of_the_guest_xyz": "O -0.17 -1.39 -1.95; O -2.25 -0.72 -0.77; O 0.72 1.48 -2.00; O 1.82 0.18 1.86; O 0.03 -1.42 2.31; O 0.89 -2.57 0.05; O -1.26 2.22 1.06; O 2.69 0.80 -0.44; O 1.29 2.45 0.86; Si 2.54 1.39 1.06; Si 0.83 -2.65 -1.58; Al -1.93 -1.21 -2.46; Si 1.62 -1.12 2.80; Si -0.09 3.33 0.83; Al -0.06 -3.09 1.51; O -1.57 0.53 -3.04; Si -3.56 0.01 -0.19; Si -0.08 1.19 -3.39; Al 2.51 1.76 -1.88"}, "highest_top": {"distance_from_the_lowest_site_Å": 7.4, "film's_bonds_changed_since_then": {"broken": {"Al–O": 1, "Si–O": 2}, "made": {"Al–O": 2, "Si–O": 1}}, "neighbours_Å": "O 2.27, O 2.33, O 2.35, O 2.51, O 2.57, O 2.62", "guest's_Bader_charge_e": 2.21, "cell's_moment_μB": 0, "film's_strain_energy_eV": 5.92, "atoms_within_3.6_Å_of_the_guest_xyz": "O -1.05 0.29 -1.99; O -2.31 -0.28 0.12; O -0.73 -1.37 1.76; O 1.73 1.28 1.28; O 1.78 -1.34 1.27; O 0.74 2.08 -1.41; Si 0.16 1.13 -2.60; Si 0.54 -2.37 1.83; O 1.43 0.06 -2.73; Al -2.45 -0.91 1.73; Si 2.51 0.00 1.91; Al -2.78 0.46 -1.45; O 0.25 -3.44 0.59; O 0.28 -2.31 -2.68"}, "hops": [{"top_eV": 1.3, "neighbours_at_the_top_Å": "O 2.53, O 2.56, O 2.59, O 2.60, O 2.61, O 2.62, O 2.63, O 2.73, O 3.04", "next_site_eV": 1.04, "neighbours_there_Å": "O 2.54, O 2.54, O 2.55, O 2.60, O 2.62, O 2.68, O 2.71, O 2.73, O 3.10", "guest_moves_Å": 0.3, "film's_largest_move_Å": 1.0}, {"top_eV": 3.11, "neighbours_at_the_top_Å": "O 2.18, O 2.41, O 2.45, O 2.53, O 2.73, O 2.85, O 2.92", "next_site_eV": 0.86, "neighbours_there_Å": "O 2.40, O 2.48, O 2.51, O 2.57, O 2.67, O 2.67, O 2.68, O 2.69, O 3.14", "guest_moves_Å": 4.3, "film's_largest_move_Å": 0.5, "lesser_sites_passed": 1}, {"top_eV": 1.26, "neighbours_at_the_top_Å": "O 2.44, O 2.46, O 2.51, O 2.54, O 2.71, O 2.72, O 2.74, O 2.78, O 2.97", "next_site_eV": 0.63, "neighbours_there_Å": "O 2.32, O 2.44, O 2.55, O 2.59, O 2.61, O 2.69, O 2.81, O 2.86, O 2.94, O 3.12", "guest_moves_Å": 0.2, "film's_largest_move_Å": 1.4}, {"top_eV": 3.47, "neighbours_at_the_top_Å": "O 2.27, O 2.33, O 2.35, O 2.51, O 2.57, O 2.62", "next_site_eV": 0.75, "neighbours_there_Å": "O 2.32, O 2.41, O 2.43, O 2.45, O 2.71, O 2.74, O 2.78", "guest_moves_Å": 3.9, "film's_largest_move_Å": 1.5}, {"top_eV": 2.84, "neighbours_at_the_top_Å": "O 2.34, O 2.38, O 2.63, O 2.66, O 2.66, O 2.87, O 2.89, O 3.14", "next_site_eV": 2.52, "neighbours_there_Å": "O 2.34, O 2.44, O 2.63, O 2.67, O 2.69, O 2.72, O 2.94, O 3.04", "guest_moves_Å": 1.5, "film's_largest_move_Å": 1.5, "lesser_sites_passed": 1}, {"top_eV": 2.77, "neighbours_at_the_top_Å": "O 2.50, O 2.52, O 2.54, O 2.55, O 2.62, O 3.01, O 3.01, O 3.04, O 3.08, O 3.13", "next_site_eV": 2.36, "neighbours_there_Å": "O 2.29, O 2.37, O 2.48, O 2.60, O 2.69, O 2.76, O 2.94, O 2.97", "guest_moves_Å": 2.3, "film's_largest_move_Å": 0.7}], "film's_bonds_changed_at_the_end": {"broken": {"Al–O": 2, "Si–O": 1}, "made": {"Al–O": 5, "Si–O": 1}}, "lasting_change_in_the_film_eV": 1.19}}}, "doubts": ["Some of these results are doubtful; see the notes after them."], "notes_on_the_results": {"doubts": ["In cell 2 the guest leaves the film damaged, so a lower way probably exists, which may be a collective one."]}, "run_times": ["further relaxations at one charge, in r²SCAN at the searches' cutoff, in our DFT code, 2 runs (113 atoms): 625 to 720 s each on 8 vCPUs (AMD EPYC).", "a stretch of the search for hops, in r²SCAN at the searches' cutoff, in our DFT code, 4 runs (113 atoms): 3,029 to 5,675 s each on 16 vCPUs (AMD EPYC).", "searches for saddles and their ends with a learned potential, and not DFT, 4 runs (113 atoms): 146 to 548 s each on one shared H100.", "saddles from proposed paths, in r²SCAN at the searches' cutoff, in our DFT code, 2 runs (113 atoms): 1,411 to 4,208 s each on 8 vCPUs (AMD EPYC, Intel Xeon).", "bands that could complete a lower chain, in r²SCAN at the searches' cutoff, in our DFT code, 2 runs (113 atoms): 21 s each on one H100.", "single points in r²SCAN, with the search for lower states, in our DFT code, 8 runs (112 to 113 atoms): 68 to 284 s each on 8 vCPUs (AMD EPYC, AMD EPYC 9755, Intel Xeon).", "single points in r²SCAN, then r²SCAN+rVV10, then PBEsol, with the search for lower states, in our DFT code, 4 runs (113 atoms): 45 to 120 s each on 8 vCPUs (AMD EPYC, Intel Xeon).", "single points in HSE06, then DD-PBE0, with the search for lower states, in our DFT code, 4 runs (113 atoms): 14 to 20 s each on one H100.", "relaxations of the film with the guest taken out, in r²SCAN at the searches' cutoff, in our DFT code, 2 runs (112 atoms): 200 to 509 s each on 4 vCPUs (AMD EPYC 9755, Intel Xeon)."]}